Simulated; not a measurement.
{"formula": "SbSiTe3", "space_group": "R-3", "property": "infrared spectrum", "method": {"name": "r²SCAN+rVV10, from the harmonic vibrations at Γ and the Born charges, with the response to a field in r²SCAN", "program": "dft", "known_error": "In our tests of r²SCAN on 200 measured infrared and Raman lines of 41 crystals, half of the frequencies were within 1.6% and nine in ten within 7%, soft ones worst, but no intensity was compared with a measurement."}, "notes": ["By symmetry, the optical modes are 5Ag + 5Eg, seen in Raman spectra alone; and 4Au + 4Eu, seen in infrared spectra alone.", "The lines are at their harmonic, transverse frequencies. Stability away from Γ wasn't calculated. Only some are described one by one, mostly the strongest. Intensities are areas, averaged over directions and for a mole of the formula as it's written. A relative one has the largest as 100, and is null where symmetry forbids the line. Brackets give the direction of the field that is absorbed. Only the main shares of the kinetic energy are given. A line with no motion named may still stretch bonds.", "The values leave out spin–orbit coupling.", "The remaining notes are on the crystal's structure and ground state.", "Without spin–orbit coupling, a narrow gap in r²SCAN+rVV10 of a compound of Sb, Te, Hg or Tl can be too wide as well as too narrow.", "With spin–orbit coupling a gap in r²SCAN+rVV10 is usually too narrow, so it needn't be nearer the real one than the gap without."], "caution": "Some of these results are doubtful; see the notes after them.", "values": {"infrared_active_lines": 8, "strongest_line_cm-1": 86, "its_intensity_km_per_mol": 804, "total_intensity_km_per_mol": 1976, "highest_polar_longitudinal_frequency_cm-1": 352, "lines": [{"frequency_cm-1": 40, "symmetry": "Ag", "relative_intensity": null, "raman_active": true, "kinetic_energy": "Te 54%, Sb 46%"}, {"frequency_cm-1": 74, "symmetry": "Eu (⊥ c)", "relative_intensity": 23, "raman_active": false, "kinetic_energy": "Te 95%", "motion": "bends Si₂Te₆ groups"}, {"frequency_cm-1": 86, "symmetry": "Eu (⊥ c)", "relative_intensity": 100, "raman_active": false, "kinetic_energy": "Sb 62%, Te 36%", "motion": "stretches Sb–Te"}, {"frequency_cm-1": 105, "symmetry": "Eu (⊥ c)", "relative_intensity": 26, "raman_active": false, "kinetic_energy": "Te 85%", "motion": "bends Si₂Te₆ groups"}, {"frequency_cm-1": 153, "symmetry": "Au (∥ c)", "relative_intensity": 7, "raman_active": false, "kinetic_energy": "Te 49%, Sb 49%", "motion": "stretches Sb–Te"}, {"frequency_cm-1": 342, "symmetry": "Eu (⊥ c)", "relative_intensity": 90, "raman_active": false, "kinetic_energy": "Si 88%", "motion": "stretches Si–Te antisymmetrically"}, {"frequency_cm-1": 499, "symmetry": "Ag", "relative_intensity": null, "raman_active": true, "kinetic_energy": "Si 99%", "motion": "stretches Si–Si"}], "all_absorbing_lines_cm-1": [74, 83, 86, 89, 105, 153, 237, 342], "their_relative_intensities": [23, 1, 100, 0, 26, 7, 0, 90]}, "structure": {"cell": {"a": 7.204, "c": 21.635}, "sites": [["Sb", "6c", 0, 0, 0.1665], ["Si", "6c", 0, 0, 0.4468], ["Te", "18f", -0.0002, 0.3321, 0.5904]], "relaxed_in": "r²SCAN+rVV10", "starting_structure": "a calculated one from the Open Quantum Materials Database"}, "ground_state": {"method": "r²SCAN+rVV10", "program": "dft", "energy_above_hull_meV_per_atom": 0, "magnetic_order": "none"}, "notes_on_the_results": {"notes": ["The second strongest line, at 342 cm⁻¹, is 90% as strong as the strongest, so a small error could make them change places.", "The Born charges, as means over directions and each element's atoms, are 5.24 for Sb, 1.88 for Si and −2.37 for Te."]}, "run_times": {"this_property": ["r²SCAN+rVV10 finite-difference Γ-point phonons with their ground state (10 atoms, 5×5×5 k-mesh): 5.0 min on 16 vCPUs (Intel Xeon).", "r²SCAN DFPT permittivity and Born charges with their ground state (10 atoms, 5×5×5 k-mesh, 8×8×8 k-mesh for the field's response in a reduced basis): 9.2 min on 16 vCPUs (AMD EPYC).", "Together these used 3.8 vCPU-hours."]}}